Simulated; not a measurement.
{"formula": "ZnRu2(NH3)6Br7", "space_group": "P2_1/m", "property": "relaxed structure and formation energy", "method": {"name": "r²SCAN+rVV10", "program": "dft", "known_error": "On molecular and organic crystals with hydrogen in our tests, none with a Hubbard U, it put 14 formation energies 0.1 eV per atom below their measured enthalpies, and made volumes 5% too small, on average. Its competing phases and elements may have used any of our builds. Put on one zero, their energies agreed within 0.13 meV per atom in nine of ten, but about one magnetic run in fifty ended in another state."}, "notes": ["The hull is built from a list of measured and predicted phases of these elements, in the same method. Most of those were relaxed by a learned potential and then loosely by DFT, which in a few left the potential's cell as it was.", "In our tests the cohesive energies of 22 transition metals missed by 0.4 eV per atom on average, and a compound carries its elements' errors in proportion.", "The formation energy leaves out zero-point energy, which matters with so much hydrogen, and in our tests those of compounds rich in N–H bonds lay 0.06 to 0.19 eV per atom below their measured enthalpies.", "The cohesive energy is relative to free atoms, and not to free molecules.", "A label such as Ru1 counts that element's sites, in the structure's order.", "Without a U, the gap in r²SCAN+rVV10 of a compound with moments on an open d shell can be several times too narrow.", "The calculation leaves out spin–orbit coupling, which is strong on Ru, and can change or remove the moments, and with them the order and any gap.", "r²SCAN+rVV10 can choose the wrong magnetic order, or give one to a crystal that really has none."], "caution": "Some of these results are doubtful; see the notes after them.", "values": {"formation_energy_eV_per_atom": -0.547, "energy_above_hull_meV_per_atom": 28, "cohesive_energy_eV_per_atom": 3.38, "band_gap_eV": 1.04, "gap_is_direct": false, "least_direct_gap_eV": 1.13, "density_g_per_cm3": 3.38, "volume_Å3_per_atom": 13.43, "magnetic_order": "ferromagnetic", "kind_of_order_is_decided_in_this_method": false, "net_moment_μB_per_formula_unit": 1.0, "dimensions_of_bonding": 0, "is_polar": false, "nearest_neighbours_Å": {"N–H": 1.02, "Ru–N": 2.09, "Zn–Br": 2.39, "Ru–Br": 2.54}, "neighbours": {"Zn": "4 Br (2 at 2.39, 1 at 2.41 and 1 at 2.44 Å) [ZnBr₄ tetrahedron, angles 102 to 114°]", "Ru1 and Ru2": "3 N at 2.09 to 2.10 Å, 3 Br at 2.54 to 2.60 Å and 1 Ru at 2.87 Å [RuN₃Br₃ octahedron, angles 87 to 96°]", "N1, N2, N3 and N4": "3 H at 1.02 Å and 1 Ru at 2.09 to 2.10 Å", "H1": "1 N at 1.02 Å, facing 2 Br at 2.75 Å (N–H···Br 137°)", "H2 and H8": "1 N at 1.02 Å, facing 1 Br at 2.48 Å (N–H···Br 150 to 173°)", "H3, H6, H7, H9 and H10": "1 N at 1.02 Å, facing 1 Br at 2.56 to 2.71 Å (N–H···Br 151 to 162°)", "H4 and H5": "1 N at 1.02 Å, facing 1 Br at 2.81 Å (N–H···Br 136 to 156°)", "Br1, Br2 and Br5": "1 Zn at 2.39 to 2.44 Å", "Br3 and Br4": "2 Ru at 2.54 to 2.60 Å (68 to 69° apart)"}, "lowest_mixture_of_other_formulas": [{"formula": "NH4Br", "space_group": "P-43m", "share_of_atoms": 0.794, "formation_energy_eV_per_atom": -0.6, "structure_is_from": "the Materials Project"}, {"formula": "ZnBr2", "space_group": "I4_1/acd", "share_of_atoms": 0.088, "formation_energy_eV_per_atom": -1.011, "structure_is_from": "the Materials Project"}, {"formula": "Ru", "share_of_atoms": 0.054}, {"formula": "N2", "space_group": "P4_2/mnm", "share_of_atoms": 0.044, "formation_energy_eV_per_atom": -0.047, "structure_is_from": "the Materials Project"}, {"formula": "RuBr3", "space_group": "Pmmn", "share_of_atoms": 0.02, "formation_energy_eV_per_atom": -0.405, "structure_is_from": "the Materials Project"}], "energy_above_that_mixture_meV_per_atom": 28}, "structure": {"cell": {"a": 8.979, "b": 10.153, "c": 10.067, "beta": 95.64}, "sites": [["Zn", "2e", 0.2464, 0.25, 0.0115], ["Ru", "2e", 0.6987, 0.25, 0.6444], ["Ru", "2e", 0.8487, 0.25, 0.4056], ["N", "2e", 0.4644, 0.25, 0.6309], ["N", "2e", 0.7175, 0.25, 0.222], ["N", "4f", 0.0123, 0.6044, 0.6647], ["N", "4f", 0.2962, 0.6053, 0.2064], ["H", "2e", 0.4184, 0.25, 0.7199], ["H", "2e", 0.607, 0.25, 0.2386], ["H", "4f", -0.0212, 0.6319, 0.7548], ["H", "4f", 0.0657, 0.516, 0.6794], ["H", "4f", 0.0821, 0.0874, 0.398], ["H", "4f", 0.2023, 0.6128, 0.1407], ["H", "4f", 0.2988, 0.5121, 0.2449], ["H", "4f", 0.266, 0.6687, 0.8343], ["H", "4f", 0.3857, 0.6086, 0.1507], ["H", "4f", 0.423, 0.1693, 0.5797], ["Br", "2e", 0.3317, 0.25, 0.2492], ["Br", "2e", 0.9781, 0.25, 0.0153], ["Br", "2e", 0.9874, 0.25, 0.6406], ["Br", "4f", 0.3156, 0.5637, 0.526], ["Br", "4f", 0.3259, 0.0635, 0.8925]], "relaxed_in": "r²SCAN+rVV10", "before_relaxation": {"source": "a calculated one from the Materials Project", "space_group": "P2_1/m", "cell": {"a": 9.25, "b": 10.495, "c": 10.403, "beta": 96.1}, "sites": [["Zn", "2e", 0.2374, 0.25, 0.0068], ["Ru", "2e", 0.6943, 0.25, 0.6327], ["Ru", "2e", 0.8327, 0.25, 0.3911], ["N", "2e", 0.4659, 0.25, 0.6307], ["N", "2e", 0.6892, 0.25, 0.2155], ["N", "4f", 0.0266, 0.6096, 0.6741], ["N", "4f", 0.3007, 0.613, 0.2169], ["H", "2e", 0.4318, 0.25, 0.7218], ["H", "2e", 0.5842, 0.25, 0.2413], ["H", "4f", 0.0357, 0.606, 0.7734], ["H", "4f", 0.0472, 0.5199, 0.6416], ["H", "4f", 0.0806, 0.1301, 0.356], ["H", "4f", 0.2436, 0.6464, 0.1335], ["H", "4f", 0.2531, 0.5275, 0.2361], ["H", "4f", 0.3037, 0.67, 0.8406], ["H", "4f", 0.4034, 0.5895, 0.1952], ["H", "4f", 0.4204, 0.1711, 0.5842], ["Br", "2e", 0.3135, 0.25, 0.243], ["Br", "2e", 0.9711, 0.25, 0.0071], ["Br", "2e", 0.9732, 0.25, 0.6179], ["Br", "4f", 0.323, 0.5702, 0.5352], ["Br", "4f", 0.3257, 0.0675, 0.8959]]}}, "notes_on_the_results": {"notes": ["DFT reaches this structure both by itself and after a learned potential has taken the relaxation's first steps. No distortion of lower symmetry was looked for, except any that an order of spins or orbitals brings, so the crystal may be unstable against one.", "The lowest orders that were compared lie within 1 meV per magnetic atom of each other, so in this method the crystal would order only below about 10 K, if at all, unless other pairs of spins couple more strongly.", "Through its 4 Br, Zn shares no corner. Through its 3 N and 3 Br, each Ru shares a face with 1 Ru.", "The strongest bonds, judged by their lengths, form separate Ru₂N₆H₁₈Br₃ and ZnBr₄ groups, and the shortest contact between those is H–Br at 2.48 Å. Between atoms other than H it is N–Br at 3.28 Å.", "The formation energy is relative to hcp Zn, hcp Ru, N₂ molecules, H₂ molecules and solid Br₂.", "The magnetic order is undecided, since the lowest states are too close to rank with confidence.", "The band gap runs from the top of the valence bands at a point near k = (0, 0.3, 0.5) in the majority spin to the bottom of the conduction bands at the zone-boundary point k = (0, 0, 0.5) in the other. At their nearest, the two edges' k-points lie 0.18 Å⁻¹ apart. The least direct gap within one spin lies at the zone-boundary point k = (0, 0, 0.5). Here k is in the reciprocal axes of the conventional cell."]}, "run_times": {"relaxation_and_ground_state": ["The learned potential PET-MAD, first guess at the structure, which DFT may not use (68 atoms): 41 s on 4 vCPUs (AMD EPYC).", "r²SCAN+rVV10 single point, 15 runs: from 5 s (68 atoms, 8 k-points, light settings) to 43 s (68 atoms, 12 k-points, spin-polarised) on 16 vCPUs, summing to 5.6 min.", "r²SCAN+rVV10 relaxation, 4 runs (68 atoms, spin-polarised): from 45 s (8 k-points, 7 steps) to 2.3 min (54 k-points, 2 steps) on 16 vCPUs (Intel Xeon), summing to 5.8 min.", "r²SCAN+rVV10 single point, 12 runs (spin-polarised, light settings): from 31 s to 2.1 min (both of those: 136 atoms, 4 k-points) on 16 vCPUs, summing to 13 min.", "r²SCAN+rVV10 single point with band energies, 2 runs (68 atoms, 54 k-points, spin-polarised): 1.7 min (bands at 14 k-points) and 1.9 min (bands at 52 k-points) on 16 vCPUs (Intel Xeon).", "Together these used 7.5 vCPU-hours."]}}